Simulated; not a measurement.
{"formula": "InTa7O19", "space_group": "P-6c2", "property": "infrared spectrum", "method": {"name": "r²SCAN, from the harmonic vibrations at Γ and the Born charges", "program": "dft", "known_error": "In our tests of r²SCAN on 200 measured infrared and Raman lines of 41 crystals, half of the frequencies were within 1.6% and nine in ten within 7%, soft ones worst, but no intensity was compared with a measurement."}, "notes": ["By symmetry, the optical modes are 13A1′ + 26E″, seen in Raman spectra alone; 13A2″, seen in infrared spectra alone; 27E′, seen in both Raman and infrared spectra; and 12A1″ + 15A2′, seen in neither.", "Only a few kinds of bond are examined in naming a mode's motion, so it may also stretch others.", "The lines are at their harmonic, transverse frequencies. Stability away from Γ wasn't calculated. Intensities are areas, averaged over directions and for a mole of the formula as it's written. A relative one has the largest as 100, and is null where symmetry forbids the line. Brackets give the direction of the field that is absorbed. Only the main shares of the kinetic energy are given.", "The values leave out spin–orbit coupling.", "The remaining notes are on the crystal's structure and ground state.", "The gap in r²SCAN is typically 20 to 30% too narrow, by our tests."], "caution": "Some of these results are doubtful; see the notes after them.", "values": {"infrared_active_lines": 40, "strongest_line_cm-1": 118, "its_intensity_km_per_mol": 5523, "total_intensity_km_per_mol": 45395, "highest_polar_longitudinal_frequency_cm-1": 996, "lines": [{"frequency_cm-1": 38, "symmetry": "E′ (⊥ c)", "relative_intensity": 0, "raman_active": true, "kinetic_energy": "Ta 82%, O 18%"}, {"frequency_cm-1": 43, "symmetry": "E″", "relative_intensity": null, "raman_active": true, "kinetic_energy": "Ta 81%"}, {"frequency_cm-1": 56, "symmetry": "E″", "relative_intensity": null, "raman_active": true, "kinetic_energy": "Ta 91%"}, {"frequency_cm-1": 65, "symmetry": "A2′", "relative_intensity": null, "raman_active": false, "kinetic_energy": "In 70%, Ta 16%"}, {"frequency_cm-1": 73, "symmetry": "A2″ (∥ c)", "relative_intensity": 0, "raman_active": false, "kinetic_energy": "In 73%, Ta 25%"}, {"frequency_cm-1": 75, "symmetry": "E″", "relative_intensity": null, "raman_active": true, "kinetic_energy": "Ta 61%, In 36%"}, {"frequency_cm-1": 86, "symmetry": "E′ (⊥ c)", "relative_intensity": 0, "raman_active": true, "kinetic_energy": "In 51%, Ta 43%"}, {"frequency_cm-1": 89, "symmetry": "E″", "relative_intensity": null, "raman_active": true, "kinetic_energy": "Ta 83%"}, {"frequency_cm-1": 89, "symmetry": "A1″", "relative_intensity": null, "raman_active": false, "kinetic_energy": "Ta 78%, O 22%"}, {"frequency_cm-1": 113, "symmetry": "A2′", "relative_intensity": null, "raman_active": false, "kinetic_energy": "O 77%"}, {"frequency_cm-1": 118, "symmetry": "A2″ (∥ c)", "relative_intensity": 100, "raman_active": false, "kinetic_energy": "O 57%, Ta 33%"}, {"frequency_cm-1": 124, "symmetry": "A2′", "relative_intensity": null, "raman_active": false, "kinetic_energy": "Ta 70%, O 25%"}, {"frequency_cm-1": 125, "symmetry": "E″", "relative_intensity": null, "raman_active": true, "kinetic_energy": "Ta 84%"}, {"frequency_cm-1": 143, "symmetry": "E′ (⊥ c)", "relative_intensity": 8, "raman_active": true, "kinetic_energy": "Ta 41%, O 36%, In 23%"}, {"frequency_cm-1": 151, "symmetry": "A1′", "relative_intensity": null, "raman_active": true, "kinetic_energy": "O 56%, Ta 44%"}, {"frequency_cm-1": 154, "symmetry": "E′ (⊥ c)", "relative_intensity": 39, "raman_active": true, "kinetic_energy": "Ta 48%, O 46%"}, {"frequency_cm-1": 158, "symmetry": "E′ (⊥ c)", "relative_intensity": 1, "raman_active": true, "kinetic_energy": "O 71%, Ta 29%"}, {"frequency_cm-1": 160, "symmetry": "A2″ (∥ c)", "relative_intensity": 9, "raman_active": false, "kinetic_energy": "Ta 72%, O 27%"}, {"frequency_cm-1": 161, "symmetry": "E″", "relative_intensity": null, "raman_active": true, "kinetic_energy": "Ta 52%, O 33%, In 15%"}, {"frequency_cm-1": 166, "symmetry": "A2′", "relative_intensity": null, "raman_active": false, "kinetic_energy": "Ta 67%, O 33%"}, {"frequency_cm-1": 167, "symmetry": "A1′", "relative_intensity": null, "raman_active": true, "kinetic_energy": "O 79%, Ta 21%"}, {"frequency_cm-1": 169, "symmetry": "E″", "relative_intensity": null, "raman_active": true, "kinetic_energy": "Ta 58%, O 39%"}, {"frequency_cm-1": 173, "symmetry": "A1″", "relative_intensity": null, "raman_active": false, "kinetic_energy": "Ta 91%"}, {"frequency_cm-1": 174, "symmetry": "E′ (⊥ c)", "relative_intensity": 23, "raman_active": true, "kinetic_energy": "Ta 54%, O 43%"}, {"frequency_cm-1": 178, "symmetry": "E″", "relative_intensity": null, "raman_active": true, "kinetic_energy": "Ta 59%, O 34%"}, {"frequency_cm-1": 179, "symmetry": "A1′", "relative_intensity": null, "raman_active": true, "kinetic_energy": "Ta 75%, O 25%"}, {"frequency_cm-1": 180, "symmetry": "E′ (⊥ c)", "relative_intensity": 4, "raman_active": true, "kinetic_energy": "O 66%, Ta 30%"}, {"frequency_cm-1": 194, "symmetry": "A2″ (∥ c)", "relative_intensity": 0, "raman_active": false, "kinetic_energy": "O 78%, Ta 22%"}, {"frequency_cm-1": 200, "symmetry": "E′ (⊥ c)", "relative_intensity": 0, "raman_active": true, "kinetic_energy": "O 58%, Ta 42%"}, {"frequency_cm-1": 208, "symmetry": "A2′", "relative_intensity": null, "raman_active": false, "kinetic_energy": "Ta 48%, O 46%"}, {"frequency_cm-1": 210, "symmetry": "A2′", "relative_intensity": null, "raman_active": false, "kinetic_energy": "O 56%, Ta 39%"}, {"frequency_cm-1": 211, "symmetry": "E″", "relative_intensity": null, "raman_active": true, "kinetic_energy": "O 85%"}, {"frequency_cm-1": 214, "symmetry": "A1′", "relative_intensity": null, "raman_active": true, "kinetic_energy": "O 63%, Ta 37%"}, {"frequency_cm-1": 219, "symmetry": "E′ (⊥ c)", "relative_intensity": 15, "raman_active": true, "kinetic_energy": "Ta 58%, O 42%"}, {"frequency_cm-1": 219, "symmetry": "A1″", "relative_intensity": null, "raman_active": false, "kinetic_energy": "O 76%, Ta 24%"}, {"frequency_cm-1": 223, "symmetry": "A2″ (∥ c)", "relative_intensity": 9, "raman_active": false, "kinetic_energy": "Ta 66%, O 29%"}, {"frequency_cm-1": 233, "symmetry": "E″", "relative_intensity": null, "raman_active": true, "kinetic_energy": "O 93%"}, {"frequency_cm-1": 237, "symmetry": "A2′", "relative_intensity": null, "raman_active": false, "kinetic_energy": "Ta 77%, O 23%"}, {"frequency_cm-1": 250, "symmetry": "E′ (⊥ c)", "relative_intensity": 17, "raman_active": true, "kinetic_energy": "O 49%, Ta 48%"}, {"frequency_cm-1": 252, "symmetry": "A1″", "relative_intensity": null, "raman_active": false, "kinetic_energy": "Ta 70%, O 30%"}, {"frequency_cm-1": 253, "symmetry": "A2″ (∥ c)", "relative_intensity": 73, "raman_active": false, "kinetic_energy": "O 81%, Ta 18%"}, {"frequency_cm-1": 253, "symmetry": "A1′", "relative_intensity": null, "raman_active": true, "kinetic_energy": "Ta 59%, O 41%"}, {"frequency_cm-1": 254, "symmetry": "E″", "relative_intensity": null, "raman_active": true, "kinetic_energy": "O 85%"}, {"frequency_cm-1": 264, "symmetry": "A2″ (∥ c)", "relative_intensity": 13, "raman_active": false, "kinetic_energy": "Ta 72%, O 27%"}, {"frequency_cm-1": 270, "symmetry": "E′ (⊥ c)", "relative_intensity": 68, "raman_active": true, "kinetic_energy": "O 67%, Ta 33%"}, {"frequency_cm-1": 284, "symmetry": "A1″", "relative_intensity": null, "raman_active": false, "kinetic_energy": "O 93%"}, {"frequency_cm-1": 286, "symmetry": "E′ (⊥ c)", "relative_intensity": 24, "raman_active": true, "kinetic_energy": "O 86%"}, {"frequency_cm-1": 293, "symmetry": "A2′", "relative_intensity": null, "raman_active": false, "kinetic_energy": "O 84%, Ta 16%"}, {"frequency_cm-1": 296, "symmetry": "E″", "relative_intensity": null, "raman_active": true, "kinetic_energy": "O 68%, Ta 32%"}, {"frequency_cm-1": 298, "symmetry": "E′ (⊥ c)", "relative_intensity": 0, "raman_active": true, "kinetic_energy": "O 85%"}, {"frequency_cm-1": 302, "symmetry": "A1′", "relative_intensity": null, "raman_active": true, "kinetic_energy": "O 74%, Ta 26%"}, {"frequency_cm-1": 303, "symmetry": "E″", "relative_intensity": null, "raman_active": true, "kinetic_energy": "O 87%"}, {"frequency_cm-1": 305, "symmetry": "A2″ (∥ c)", "relative_intensity": 0, "raman_active": false, "kinetic_energy": "O 93%"}, {"frequency_cm-1": 310, "symmetry": "E′ (⊥ c)", "relative_intensity": 7, "raman_active": true, "kinetic_energy": "O 89%"}, {"frequency_cm-1": 313, "symmetry": "A1″", "relative_intensity": null, "raman_active": false, "kinetic_energy": "O 94%"}, {"frequency_cm-1": 323, "symmetry": "E″", "relative_intensity": null, "raman_active": true, "kinetic_energy": "O 78%, Ta 21%"}, {"frequency_cm-1": 336, "symmetry": "E′ (⊥ c)", "relative_intensity": 0, "raman_active": true, "kinetic_energy": "O 77%, Ta 23%"}, {"frequency_cm-1": 338, "symmetry": "A2′", "relative_intensity": null, "raman_active": false, "kinetic_energy": "O 99%"}, {"frequency_cm-1": 340, "symmetry": "E″", "relative_intensity": null, "raman_active": true, "kinetic_energy": "O 81%, Ta 19%"}, {"frequency_cm-1": 340, "symmetry": "E′ (⊥ c)", "relative_intensity": 19, "raman_active": true, "kinetic_energy": "O 88%"}, {"frequency_cm-1": 341, "symmetry": "A1′", "relative_intensity": null, "raman_active": true, "kinetic_energy": "O 98%"}, {"frequency_cm-1": 353, "symmetry": "E′ (⊥ c)", "relative_intensity": 2, "raman_active": true, "kinetic_energy": "O 77%, Ta 23%"}, {"frequency_cm-1": 355, "symmetry": "A2′", "relative_intensity": null, "raman_active": false, "kinetic_energy": "O 82%, Ta 18%"}, {"frequency_cm-1": 363, "symmetry": "E′ (⊥ c)", "relative_intensity": 2, "raman_active": true, "kinetic_energy": "O 94%"}, {"frequency_cm-1": 395, "symmetry": "A1′", "relative_intensity": null, "raman_active": true, "kinetic_energy": "O 96%"}, {"frequency_cm-1": 396, "symmetry": "E″", "relative_intensity": null, "raman_active": true, "kinetic_energy": "O 96%"}, {"frequency_cm-1": 400, "symmetry": "A1″", "relative_intensity": null, "raman_active": false, "kinetic_energy": "O 87%"}, {"frequency_cm-1": 408, "symmetry": "E′ (⊥ c)", "relative_intensity": 46, "raman_active": true, "kinetic_energy": "O 94%"}, {"frequency_cm-1": 410, "symmetry": "A2″ (∥ c)", "relative_intensity": 11, "raman_active": false, "kinetic_energy": "O 99%"}, {"frequency_cm-1": 415, "symmetry": "A2′", "relative_intensity": null, "raman_active": false, "kinetic_energy": "O 86%"}, {"frequency_cm-1": 422, "symmetry": "A1′", "relative_intensity": null, "raman_active": true, "kinetic_energy": "O 77%, Ta 23%"}, {"frequency_cm-1": 460, "symmetry": "A2′", "relative_intensity": null, "raman_active": false, "kinetic_energy": "O 89%"}, {"frequency_cm-1": 468, "symmetry": "E″", "relative_intensity": null, "raman_active": true, "kinetic_energy": "O 99%", "motion": "stretches Ta–O"}, {"frequency_cm-1": 482, "symmetry": "A1″", "relative_intensity": null, "raman_active": false, "kinetic_energy": "O 97%"}, {"frequency_cm-1": 482, "symmetry": "A2″ (∥ c)", "relative_intensity": 0, "raman_active": false, "kinetic_energy": "O 97%"}, {"frequency_cm-1": 488, "symmetry": "A1′", "relative_intensity": null, "raman_active": true, "kinetic_energy": "O 96%"}, {"frequency_cm-1": 489, "symmetry": "A2′", "relative_intensity": null, "raman_active": false, "kinetic_energy": "O 96%"}, {"frequency_cm-1": 501, "symmetry": "E″", "relative_intensity": null, "raman_active": true, "kinetic_energy": "O 97%", "motion": "stretches Ta–O"}, {"frequency_cm-1": 505, "symmetry": "E′ (⊥ c)", "relative_intensity": 33, "raman_active": true, "kinetic_energy": "O 98%", "motion": "stretches Ta–O"}, {"frequency_cm-1": 513, "symmetry": "E′ (⊥ c)", "relative_intensity": 83, "raman_active": true, "kinetic_energy": "O 98%", "motion": "stretches Ta–O"}, {"frequency_cm-1": 513, "symmetry": "A2″ (∥ c)", "relative_intensity": 70, "raman_active": false, "kinetic_energy": "O 96%", "motion": "stretches Ta–O"}, {"frequency_cm-1": 518, "symmetry": "E″", "relative_intensity": null, "raman_active": true, "kinetic_energy": "O 98%", "motion": "stretches Ta–O"}, {"frequency_cm-1": 531, "symmetry": "E′ (⊥ c)", "relative_intensity": 54, "raman_active": true, "kinetic_energy": "O 98%", "motion": "stretches Ta–O"}, {"frequency_cm-1": 544, "symmetry": "A1″", "relative_intensity": null, "raman_active": false, "kinetic_energy": "O 98%"}, {"frequency_cm-1": 546, "symmetry": "A1′", "relative_intensity": null, "raman_active": true, "kinetic_energy": "O 97%"}, {"frequency_cm-1": 595, "symmetry": "E″", "relative_intensity": null, "raman_active": true, "kinetic_energy": "O 99%", "motion": "stretches Ta–O"}, {"frequency_cm-1": 629, "symmetry": "E′ (⊥ c)", "relative_intensity": 10, "raman_active": true, "kinetic_energy": "O 99%", "motion": "stretches Ta–O"}, {"frequency_cm-1": 644, "symmetry": "A2″ (∥ c)", "relative_intensity": 0, "raman_active": false, "kinetic_energy": "O 100%", "motion": "stretches Ta–O"}, {"frequency_cm-1": 644, "symmetry": "A1″", "relative_intensity": null, "raman_active": false, "kinetic_energy": "O 100%", "motion": "stretches Ta–O"}, {"frequency_cm-1": 649, "symmetry": "A2′", "relative_intensity": null, "raman_active": false, "kinetic_energy": "O 100%", "motion": "stretches Ta–O"}, {"frequency_cm-1": 650, "symmetry": "A1′", "relative_intensity": null, "raman_active": true, "kinetic_energy": "O 100%", "motion": "stretches Ta–O"}, {"frequency_cm-1": 675, "symmetry": "E″", "relative_intensity": null, "raman_active": true, "kinetic_energy": "O 99%", "motion": "stretches Ta–O"}, {"frequency_cm-1": 678, "symmetry": "E″", "relative_intensity": null, "raman_active": true, "kinetic_energy": "O 99%", "motion": "stretches Ta–O"}, {"frequency_cm-1": 708, "symmetry": "E′ (⊥ c)", "relative_intensity": 19, "raman_active": true, "kinetic_energy": "O 99%", "motion": "stretches Ta–O"}, {"frequency_cm-1": 710, "symmetry": "E′ (⊥ c)", "relative_intensity": 2, "raman_active": true, "kinetic_energy": "O 99%", "motion": "stretches Ta–O"}, {"frequency_cm-1": 721, "symmetry": "A2′", "relative_intensity": null, "raman_active": false, "kinetic_energy": "O 93%", "motion": "stretches Ta–O"}, {"frequency_cm-1": 721, "symmetry": "E″", "relative_intensity": null, "raman_active": true, "kinetic_energy": "O 99%", "motion": "stretches Ta–O"}, {"frequency_cm-1": 725, "symmetry": "E″", "relative_intensity": null, "raman_active": true, "kinetic_energy": "O 99%", "motion": "stretches Ta–O"}, {"frequency_cm-1": 816, "symmetry": "A1″", "relative_intensity": null, "raman_active": false, "kinetic_energy": "O 98%", "motion": "stretches Ta–O"}, {"frequency_cm-1": 816, "symmetry": "A1′", "relative_intensity": null, "raman_active": true, "kinetic_energy": "O 99%", "motion": "stretches Ta–O"}, {"frequency_cm-1": 905, "symmetry": "E′ (⊥ c)", "relative_intensity": 18, "raman_active": true, "kinetic_energy": "O 100%", "motion": "stretches Ta–O"}, {"frequency_cm-1": 907, "symmetry": "E′ (⊥ c)", "relative_intensity": 2, "raman_active": true, "kinetic_energy": "O 100%", "motion": "stretches Ta–O"}, {"frequency_cm-1": 933, "symmetry": "A2″ (∥ c)", "relative_intensity": 37, "raman_active": false, "kinetic_energy": "O 98%", "motion": "stretches Ta–O"}, {"frequency_cm-1": 937, "symmetry": "E″", "relative_intensity": null, "raman_active": true, "kinetic_energy": "O 100%", "motion": "stretches Ta–O"}, {"frequency_cm-1": 939, "symmetry": "E″", "relative_intensity": null, "raman_active": true, "kinetic_energy": "O 100%", "motion": "stretches Ta–O"}, {"frequency_cm-1": 996, "symmetry": "A1″", "relative_intensity": null, "raman_active": false, "kinetic_energy": "O 96%", "motion": "stretches Ta–O"}]}, "structure": {"cell": {"a": 6.19, "c": 20.011}, "sites": [["In", "2a", 0, 0, 0], ["Ta", "2c", "1/3", "2/3", 0], ["Ta", "12l", 0.0268, 0.3324, 0.1558], ["O", "4g", 0, 0, 0.1369], ["O", "4h", "1/3", "2/3", 0.1622], ["O", "6k", 0.0493, 0.301, 0.25], ["O", "12l", 0.0987, 0.3678, 0.0553], ["O", "12l", 0.4213, 0.0876, 0.6529]], "relaxed_in": "r²SCAN", "starting_structure": "a calculated one from the Materials Project"}, "ground_state": {"method": "r²SCAN", "program": "dft", "energy_above_hull_meV_per_atom": 32, "magnetic_order": "none"}, "notes_on_the_results": {"notes": ["The second strongest line, at 513 cm⁻¹, is 83% as strong as the strongest, so a small error could make them change places.", "The Born charges, as means over directions and each element's atoms, are 4.00 for In, 7.24 for Ta and −2.88 for O. A line's dipole needn't follow from the mean Born charges, since their principal values run from −6.15 to −1.05 for O."]}, "run_times": {"this_property": ["r²SCAN DFPT Γ-point phonons, permittivity and Born charges with their ground state (54 atoms, 50 k-points, further k-points of its own for the field's response): 4.9 min on 16 vCPUs (AMD EPYC)."]}}